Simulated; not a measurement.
{"material": "amorphous Cu₅₅B₁₆Zr₁₆Co₁₃", "nominal_atomic_percent": {"B": 16.0, "Co": 13.0, "Cu": 55.0, "Zr": 16.0}, "how_its_cells_were_made": "The learned potential PET-OMat-S 1.0 cooled 6 melts of about 100 atoms (starting temperature 2900 to 3900 K) at 81 to 110 K/ps, with its pressure corrected to DFT's, to 45% of their starting temperature, and then to 300 K in a few ps. VASP, in r²SCAN at one k-point, with collinear spin from a ferromagnetic start, then relaxed each glass's atoms and volume at 0 K. So fast a quench leaves more disorder than a real glass has, and the composition may really crystallise or unmix.", "cell": "Number 6 of 6. One cell's values scatter about the glass's.", "atoms_in_the_cell": {"B": 16, "Co": 13, "Cu": 55, "Zr": 16}, "structure": {"method": "A learned potential's quench, relaxed in r²SCAN by VASP.", "cubic_cell_side_angstrom": 10.715, "positions_angstrom": {"B": [[2.66, 3.59, 9.3], [7.93, 9.93, 9.82], [2.52, 0.25, 9.25], [0.6, 8.36, 9.28], [10.68, 5.36, 4.16], [4.0, 6.43, 6.54], [5.11, 9.12, 4.82], [7.62, 6.31, 9.17], [2.19, 4.12, 0.18], [6.88, 6.11, 0.05], [1.35, 5.58, 0.76], [4.92, 0.05, 5.67], [2.12, 8.87, 4.04], [4.32, 0.29, 9.15], [4.11, 6.46, 8.27], [0.06, 5.88, 5.79]], "Co": [[1.31, 9.7, 0.03], [3.33, 5.06, 1.54], [6.07, 9.93, 9.4], [3.4, 10.33, 4.57], [3.5, 7.73, 4.94], [0.57, 7.3, 0.15], [3.4, 4.67, 7.71], [0.73, 7.52, 4.49], [2.28, 9.08, 8.61], [0.0, 6.15, 2.38], [9.76, 9.39, 10.07], [3.9, 2.18, 8.67], [4.48, 8.95, 2.86]], "Cu": [[8.08, 2.6, 4.05], [0.3, 3.2, 10.47], [4.94, 3.04, 1.58], [10.29, 1.72, 3.9], [5.86, 3.46, 3.76], [6.4, 1.88, 5.62], [7.18, 4.63, 5.42], [9.61, 4.07, 5.52], [1.15, 5.23, 9.41], [8.96, 2.34, 9.48], [5.67, 7.4, 9.47], [9.83, 6.92, 8.9], [6.55, 2.02, 9.08], [9.23, 2.59, 1.66], [4.82, 4.74, 5.62], [2.96, 0.26, 7.2], [1.13, 3.19, 4.96], [0.23, 0.75, 1.74], [1.56, 2.03, 8.3], [8.03, 7.85, 10.52], [3.03, 6.8, 10.04], [5.37, 1.14, 0.17], [10.23, 2.23, 7.18], [0.1, 0.92, 10.04], [2.11, 1.48, 3.44], [5.61, 3.43, 7.47], [8.75, 4.65, 3.03], [4.29, 0.76, 2.37], [5.03, 6.95, 1.01], [5.5, 0.67, 7.47], [6.04, 5.9, 7.56], [1.73, 9.2, 6.04], [1.12, 0.97, 5.75], [7.23, 3.0, 0.38], [10.11, 7.77, 6.61], [9.21, 9.38, 5.13], [1.07, 4.26, 7.07], [8.08, 0.43, 8.04], [8.55, 0.11, 3.21], [6.0, 0.21, 3.88], [6.58, 4.84, 1.69], [0.48, 10.15, 3.99], [8.64, 0.52, 0.57], [7.66, 6.97, 2.04], [8.81, 0.94, 5.74], [7.04, 8.68, 3.79], [8.49, 5.77, 7.16], [2.24, 10.08, 2.26], [7.99, 2.99, 7.12], [3.46, 3.52, 3.4], [6.91, 9.99, 5.93], [6.86, 1.59, 2.18], [9.83, 4.32, 8.46], [7.42, 4.33, 9.09], [6.12, 7.38, 5.68]], "Zr": [[4.46, 8.77, 7.34], [9.95, 8.64, 1.94], [4.8, 4.59, 10.05], [0.92, 3.74, 2.34], [1.72, 6.92, 7.45], [3.67, 2.32, 5.82], [2.69, 1.77, 0.4], [5.17, 6.31, 3.49], [7.74, 8.42, 7.85], [9.33, 5.38, 0.4], [0.06, 10.23, 7.79], [8.72, 6.78, 4.58], [6.63, 9.59, 1.35], [2.35, 5.46, 4.81], [3.85, 9.34, 0.05], [2.36, 7.34, 2.15]]}}, "density": {"method": "The volume that VASP's r²SCAN gave after the learned potential's quench.", "known_error": "Against 31 measured amorphous metals it was 3% high on average, and its root-mean-square error in a change was 9%.", "g_per_cm3": 7.96}}